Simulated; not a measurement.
{"formula": "LuAlB4", "space_group": "Cmmm", "property": "Seebeck coefficient against doping and temperature", "of": {"carriers": "electrons"}, "method": {"name": "Boltzmann equation at a constant relaxation time, on r²SCAN's bands with spin–orbit coupling", "program": "The DFT code and BoltzTraP2 26.3.1", "known_error": "In our tests on six undoped semimetals at 300 K, it had the wrong sign in four, and missed the measured coefficients by 9 to 177 μV/K. In later tests with the DFT code on ScAs and WSi₂, whose bands overlap by over 1 eV, it had the right signs, and missed their small coefficients by up to 7 μV/K. Our only test on a doped crystal whose bands overlap by over 0.1 eV in r²SCAN was Cu₃SbSe₄, which is really a semiconductor, and there it missed measured coefficients by up to 340 μV/K."}, "notes": ["Each mass is that of one parabolic band with as many electrons and the same conductivity or Seebeck coefficient. Those are of the electrons alone, and count the undoped crystal's own among them.", "The values without an axis are for grains of all orientations side by side.", "While one sign of carrier conducts, the coefficient depends on how the relaxation time changes with energy, and not on its length. The second set of values has scattering in proportion to the density of states, which in doped crystals missed measurements by more, nearly always falling short, and sometimes had the wrong sign. Among undoped semimetals it had the measured sign in CoSi, NbP, NbAs, TaAs and ScAs, but on r²SCAN's bands not in Fe₂VAl.", "Doping only moves the Fermi level in the static crystal's bands, which is crude at 10²¹ per cm³. Phonon drag and polarons are left out, and whether the crystal can be so doped or so heated isn't calculated."], "caution": "Some of these results are doubtful; see the notes after them.", "values": {"seebeck_coefficient_microvolt_per_K": null}, "structure": {"cell": {"a": 7.262, "b": 9.248, "c": 3.49}, "sites": [["Lu", "4i", 0, 0.1998, 0], ["Al", "4g", 0.3198, 0, 0], ["B", "4h", 0.1209, 0, 0.5], ["B", "4j", 0, 0.4071, 0.5], ["B", "8q", 0.223, 0.3401, 0.5]], "relaxed_in": "r²SCAN", "starting_structure": "a measured one from the Crystallography Open Database"}, "ground_state": {"method": "r²SCAN", "program": "dft", "energy_above_hull_meV_per_atom": 0, "magnetic_order": "none"}, "notes_on_the_results": {"notes": ["The interpolation misses further points by about 28 meV, which is more than our check allows. So the figures are only a guide, and aren't counted as this crystal's values.", "The undoped crystal's own electrons and holes change the coefficient by 10 μV/K or more up to 10²⁰ per cm³ at 300 K, up to 10²¹ at 600 K and up to 10²¹ at 900 K, and the second set's often at heavier doping and lower temperature too. Those values, of which some even have their sign reversed, hang on the overlap, and on giving electrons and holes the same relaxation time. r²SCAN can close a real gap.", "The bands have an overlap of 1.69 eV, against an overlap of 1.64 eV without spin–orbit coupling. A narrow gap or an overlap can change much with the method, and these results with it.", "Within 0.3 eV of their bottom, the conduction bands have minima at a point near k = (0, 0.81, 0.5) (2 valleys). Here k is in the reciprocal axes of the conventional cell. Valleys with a barrier of under 15 meV between them count as one.", "BoltzTraP2 interpolated the bands from 846 k-points that symmetry leaves distinct, and misses further points in and around the overlap by about 28 meV.", "If the real crystal has a gap, even HSE06 may leave it too narrow or closed, since the structure was relaxed without one, which can move the bonds that set it.", "The undoped values hang on the overlap, and the coefficient above all on the assumption that electrons and holes have the same relaxation time.", "No doping that was calculated gives the coefficient the carriers' own sign, so they have no power factor."]}, "run_times": {"this_property": ["r²SCAN+SOC single point with band energies, 4 runs (12 atoms, 432 k-points): from 16 s (bands at 63 k-points) to 29 s (bands at 266 k-points) on 16 vCPUs (AMD EPYC), summing to 1.7 min.", "BoltzTraP2, band interpolation and Boltzmann transport (12 atoms, 10 bands, 846 irreducible k-points): 36 s on 4 vCPUs (AMD EPYC).", "BoltzTraP2, band interpolation and search for valleys (12 atoms, 10 bands, 846 irreducible k-points): 30 s on 4 vCPUs (AMD EPYC).", "Together these used 32 vCPU-minutes."]}}